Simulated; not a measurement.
{"film": "organosilicate glass (SiCOH) with two methyl groups to three Si", "guest": "Sr", "charge": "+2", "method": "Plane-wave PAW DFT in our DFT code, at Γ, in fixed periodic cells with one added atom of the guest. Many starts were proposed by a learned potential, and r²SCAN found every structure here, with a cutoff of 330 eV, coarse grids and a held total spin. Energies are single points at those structures, with a free spin and the program's search for lower electronic states, in r²SCAN, r²SCAN+rVV10 and PBEsol at 570 eV, and in HSE06 and DD-PBE0 at 510 eV. (The cutoffs are smooth, and the program's warnings quote their upper ends, 10% higher.) Another method may prefer another site, spin or path than r²SCAN's. DD-PBE0 is PBE0 with 1/ε∞ of exact exchange, here 0.48. A full shell with a wide gap was tested for a magnetic state only in r²SCAN. There is no spin–orbit coupling, and no thermal or zero-point term. A cell's highest filled and lowest empty Kohn–Sham levels are given where they lie at the guest, shifted for its images, which can put them outside the gap.", "cells": "The film is modelled by 5 periodic cells, with no surface, which were chosen from 12 for a low energy and a wide gap. Each was built from chosen groups, with no dangling bond, by Wooten, Winer and Weaire's bond switching on our own rough springs, at a chosen 1.45 g/cm³, so its chemistry is assumed, and a deposited film has more defects. The learned potential PET-MAD-S 1.6 then relaxed each, with or without a brief anneal, and kept whichever of 50 or more local disturbances lowered it, and r²SCAN+rVV10 relaxed it to zero stress. This record uses 4 of them.", "check_against_measurements": "This film and charge haven't been checked. In the method's main check, which it missed, singly charged ions' barriers in SiO₂ and As₂Se₃ were about a quarter too low. Six looser comparisons were from 56% too low to 31% too high, and four disputed or doubtful measurements were missed by factors of 2 to 9.", "known_errors": "Cells' barriers scatter by a median 21% of their mean. A missed chain leaves a barrier too high, and a missed site too low. Searched twice as hard from another seed, 11 barriers under 2.8 eV moved by a mean of 7% (37% at worst). Higher ones are usually too high: 11 moved by a mean of 12% (39% at worst), mostly downwards. The RPA, at r²SCAN's structures, differed from 113 full shells' barriers by a mean of 4%, and VASP's r²SCAN from 14 barriers by 1%. In cells four times as large, 9 barriers at charge +1 moved by a mean of 1.4%, and 3 other saddles weren't found again. Real films have rarer and deeper traps, and other defects, than a few small cells do.", "film_alone": {"atoms_in_a_cell": {"Si": 27, "C": 18, "O": 45, "H": 54}, "density_g_per_cm3": 1.6, "r²SCAN_permittivity_at_Γ_as_a_median_of_three_cells": {"static": 3.08, "optical": 2.09}, "gap_at_Γ_eV": {"r²SCAN": 6.3, "r²SCAN+rVV10": 6.16, "PBEsol": 5.66, "HSE06": 7.13, "DD-PBE0": 9.95}}, "definitions": "A cell's barrier is the highest top on the lowest chain of hops found that takes the guest from its lowest site to a site at least 10 Å away, and counts from the lowest site. The search, in r²SCAN, pulled the guest from the low sites in many directions, ran elastic bands between some of them, converged the saddles that mattered, and relaxed to both sides of each. The other methods were run only at the first site and r²SCAN's one or two highest tops, so they can miss their own highest. It's that atom's own barrier, with no field and no other defect. The charge is the whole cell's, and the barrier has no correction for its images. The film's strain energy is that of its atoms as they stand, with the guest taken away, over the untouched film. Its lasting change compares the last site with the first, each emptied and relaxed. Two of the film's atoms count as bonded up to 0.33 Å over their covalent radii's sum, unless both are Si, Ge, B or P and they share two or more N, O or C neighbours. A bond is listed as broken or made only if their distance also changes by over 0.5 Å, and a metal's contacts with metals, Si or Ge aren't listed.", "this_charge's_mean_energy_over_the_stablest_at_mid-gap_eV": {"r²SCAN": 0.0, "HSE06": 0.0}, "mean_barrier_eV": {"r²SCAN": 1.67, "r²SCAN+rVV10": 1.72, "PBEsol": 1.57, "HSE06": 1.58, "DD-PBE0": 1.55}, "methods_spread_percent_of_r²SCAN's": 10, "methods_agree_on_the_cells'_order": true, "rates": {"about": "log₁₀ of the rate a second of such a move, from each method's mean barrier, with an assumed prefactor of 10¹³ a second, no field, and the film and the charge unchanged. An error of 0.2 eV is 1.5 powers of ten at 400 °C.", "100 °C": {"r²SCAN": -9.6, "r²SCAN+rVV10": -10.2, "PBEsol": -8.2, "HSE06": -8.3, "DD-PBE0": -7.9, "r²SCAN's_slowest_and_fastest_cells": [-12.1, -6.4]}, "400 °C": {"r²SCAN": 0.5, "r²SCAN+rVV10": 0.1, "PBEsol": 1.2, "HSE06": 1.2, "DD-PBE0": 1.4, "r²SCAN's_slowest_and_fastest_cells": [-0.9, 2.3]}}, "by_cell": {"cell 1": {"search": "111 pulls and 1 bands met 53 sites and 10 converged saddles, in 5,242 force calls, of which the last 4,170 gained little or nothing.", "barrier_eV": {"r²SCAN": 1.86, "r²SCAN+rVV10": 1.95, "PBEsol": 1.83, "HSE06": 1.7, "DD-PBE0": 1.71, "r²SCAN in VASP 6.6.1": 1.87}, "r²SCAN": {"lowest_site": {"film's_bonds_changed": "none", "neighbours_Å": "O 2.57, H 2.62, O 2.69, O 2.73, O 2.73, O 2.78, O 2.87", "guest's_Bader_charge_e": 1.74, "cell's_moment_μB": 0, "film's_strain_energy_eV": 1.3, "atoms_within_3.6_Å_of_the_guest_xyz": "O -1.55 -1.32 -1.57; H 2.09 0.64 1.45; O 0.90 -1.48 -2.05; O -2.11 1.70 -0.26; O 0.19 2.69 -0.44; O 2.46 0.30 -1.26; O 0.11 -1.48 2.46; H 0.32 1.69 2.32; H -1.38 1.24 2.72; C 2.53 -0.10 2.12; O 1.85 -2.63 0.93; Si 1.73 -1.76 2.31; Si -0.55 -1.85 -2.79; O -3.41 -0.51 -0.01; Si -1.37 3.17 -0.24; Si 2.43 -0.95 -2.36; C -0.55 1.91 2.95; H 0.70 1.60 -3.11"}, "highest_top": {"distance_from_the_lowest_site_Å": 9.2, "film's_bonds_changed_since_then": "none", "neighbours_Å": "O 2.43, O 2.50, H 2.55, H 2.71, O 2.82", "guest's_Bader_charge_e": 1.75, "cell's_moment_μB": 0, "film's_strain_energy_eV": 1.34, "atoms_within_3.6_Å_of_the_guest_xyz": "O 1.31 2.02 -0.35; O 0.97 0.52 -2.25; H -0.32 -0.73 2.42; H 0.70 -2.04 1.64; O 0.61 1.89 2.00; H -0.72 -1.97 -2.07; H 0.94 -2.38 -1.47; C 0.46 -1.48 2.56; Si 0.59 2.96 0.76; H -2.56 0.16 1.88; C 0.33 -2.15 -2.36; O -0.95 3.05 0.29; Si 1.77 1.92 -1.93; Si 1.03 -0.74 -3.35"}, "hops": [{"top_eV": 0.67, "top_is": "the highest point of a pull or a band, as no saddle converged", "neighbours_at_the_top_Å": "H 2.49, H 2.58, O 2.62, O 2.64, O 2.68, O 2.85, O 2.85, O 3.00, O 3.00, O 3.12", "next_site_eV": 0.35, "neighbours_there_Å": "O 2.57, H 2.59, O 2.63, O 2.65, O 2.71, O 2.72, O 2.73, H 2.75, O 2.83", "guest_moves_Å": 4.1, "film's_largest_move_Å": 1.2, "lesser_sites_passed": 1}, {"top_eV": 0.57, "neighbours_at_the_top_Å": "O 2.45, H 2.51, O 2.55, O 2.63, H 2.65, O 2.79, O 2.89", "next_site_eV": 0.36, "neighbours_there_Å": "H 2.44, O 2.48, O 2.54, O 2.58, O 2.63, H 2.66, O 2.81, O 3.00", "guest_moves_Å": 1.6, "film's_largest_move_Å": 1.5}, {"top_eV": 1.12, "neighbours_at_the_top_Å": "O 2.42, H 2.44, O 2.45, H 2.52, O 2.72, O 2.74, H 2.85", "next_site_eV": 0.56, "neighbours_there_Å": "H 2.48, O 2.52, O 2.56, O 2.59, O 2.68, O 2.73, O 2.84", "guest_moves_Å": 3.1, "film's_largest_move_Å": 1.2}, {"top_eV": 1.68, "top_is": "the highest point of a pull or a band, as no saddle converged", "neighbours_at_the_top_Å": "O 2.44, O 2.54, H 2.67, H 2.74, H 2.75, H 2.77, O 2.82, H 2.83, O 3.01", "next_site_eV": 1.3, "neighbours_there_Å": "O 2.47, O 2.54, O 2.57, H 2.62, O 2.63, O 2.69, H 2.79", "guest_moves_Å": 4.9, "film's_largest_move_Å": 1.5, "lesser_sites_passed": 1}, {"top_eV": 1.86, "neighbours_at_the_top_Å": "O 2.43, O 2.50, H 2.55, H 2.71, O 2.82", "next_site_eV": 0.55, "neighbours_there_Å": "O 2.52, O 2.58, O 2.64, O 2.66, O 2.68, O 2.88, O 2.91", "guest_moves_Å": 3.8, "film's_largest_move_Å": 1.6}, {"top_eV": 1.68, "neighbours_at_the_top_Å": "O 2.50, O 2.54, H 2.66, O 2.66, H 2.69, H 2.79, H 2.79, O 2.87, O 2.94, O 3.09", "next_site_eV": 1.32, "neighbours_there_Å": "O 2.52, H 2.57, H 2.60, O 2.61, O 2.67, H 2.69, O 2.73, H 2.77, O 2.81, H 2.82, H 2.86", "guest_moves_Å": 4.6, "film's_largest_move_Å": 2.5}], "film's_bonds_changed_at_the_end": "none", "lasting_change_in_the_film_eV": 0.0}}, "cell 2": {"search": "149 pulls and 7 bands met 87 sites and 21 converged saddles, in 7,904 force calls, of which the last 3,926 gained little or nothing.", "barrier_eV": {"r²SCAN": 1.43, "r²SCAN+rVV10": 1.48, "PBEsol": 1.43, "HSE06": 1.32, "DD-PBE0": 1.33}, "r²SCAN": {"lowest_site": {"film's_bonds_changed": "none", "neighbours_Å": "O 2.49, O 2.52, O 2.63, O 2.77, H 2.79, O 2.86", "guest's_Bader_charge_e": 1.73, "cell's_moment_μB": 0, "film's_strain_energy_eV": 1.24, "atoms_within_3.6_Å_of_the_guest_xyz": "O -1.83 -1.35 1.02; O 1.60 -1.93 -0.18; O -0.49 1.76 -1.90; O -0.11 -0.53 2.72; H 2.21 0.56 1.61; O -1.28 -1.16 -2.28; H 2.79 0.77 -0.09; C 2.95 0.24 0.86; O -2.84 0.65 -1.43; H -2.00 2.48 0.74; H 0.77 3.18 0.01; Si -1.62 -1.22 2.68; Si -2.12 2.10 -1.69; Si 3.01 -1.60 0.65; O 1.10 -1.91 -2.73; Si 1.26 -2.92 -1.48"}, "highest_top": {"distance_from_the_lowest_site_Å": 9.4, "film's_bonds_changed_since_then": "none", "neighbours_Å": "O 2.35, O 2.58, H 2.71, H 2.72, H 2.75, O 2.84", "guest's_Bader_charge_e": 1.75, "cell's_moment_μB": 0, "lowest_empty_level": {"over_the_film's_valence_edge_eV": 2.98, "share_on_the_guest": 0.34}, "film's_strain_energy_eV": 1.46, "atoms_within_3.6_Å_of_the_guest_xyz": "O -1.09 1.63 -1.29; O 0.50 2.50 0.40; H 1.45 -2.28 -0.20; H -0.29 -2.70 0.13; H -1.30 1.06 2.19; O -0.08 -1.06 -2.63; C 0.57 -2.84 -0.54; H 0.03 0.05 2.96; Si -0.33 3.08 -0.93; C -0.81 0.74 3.12; O -3.20 0.31 -0.77; Si -2.55 1.19 -1.95; Si 0.18 -2.69 -2.36"}, "hops": [{"top_eV": 0.67, "neighbours_at_the_top_Å": "O 2.45, O 2.52, O 2.52, O 2.61, O 2.63, O 2.89", "next_site_eV": 0.04, "neighbours_there_Å": "O 2.48, O 2.55, O 2.56, O 2.58, O 2.61, O 2.65, O 2.69, O 2.75", "guest_moves_Å": 3.2, "film's_largest_move_Å": 1.4}, {"top_eV": 1.35, "neighbours_at_the_top_Å": "O 2.45, O 2.45, O 2.48, O 2.49, O 2.52, O 2.55", "next_site_eV": 0.84, "neighbours_there_Å": "O 2.51, O 2.58, O 2.58, O 2.66, H 2.73, O 2.73, O 3.21", "guest_moves_Å": 3.6, "film's_largest_move_Å": 2.0, "lesser_sites_passed": 2}, {"top_eV": 1.36, "top_is": "the highest point of a pull or a band, as no saddle converged", "neighbours_at_the_top_Å": "O 2.52, O 2.52, O 2.52, H 2.69", "next_site_eV": 1.06, "neighbours_there_Å": "O 2.50, H 2.61, O 2.61, O 2.65, H 2.75, H 2.82", "guest_moves_Å": 5.1, "film's_largest_move_Å": 2.7, "lesser_sites_passed": 2}, {"top_eV": 1.43, "neighbours_at_the_top_Å": "O 2.35, O 2.58, H 2.71, H 2.72, H 2.75, O 2.84", "next_site_eV": 0.63, "neighbours_there_Å": "H 2.50, O 2.52, O 2.60, O 2.61, O 2.62, O 2.66, O 3.12", "guest_moves_Å": 4.8, "film's_largest_move_Å": 1.3}], "film's_bonds_changed_at_the_end": "none", "lasting_change_in_the_film_eV": 0.0}}, "cell 3": {"search": "115 pulls and 0 bands met 63 sites and 10 converged saddles, in 5,607 force calls, of which the last 3,865 gained little or nothing.", "barrier_eV": {"r²SCAN": 1.76, "r²SCAN+rVV10": 1.78, "PBEsol": 1.53, "HSE06": 1.69, "DD-PBE0": 1.65}, "r²SCAN": {"lowest_site": {"film's_bonds_changed": "none", "neighbours_Å": "O 2.58, O 2.68, O 2.68, H 2.71, O 2.77, O 2.87, O 2.87, O 2.97", "guest's_Bader_charge_e": 1.74, "cell's_moment_μB": 0, "film's_strain_energy_eV": 1.4, "atoms_within_3.6_Å_of_the_guest_xyz": "O 0.33 -1.29 2.21; O -0.13 2.66 -0.26; O -1.13 0.71 2.33; H 0.21 1.20 -2.43; O 2.12 1.76 0.27; O -2.56 0.20 -1.27; O 0.60 -2.80 0.25; O 2.62 -0.08 -1.39; C -0.63 1.05 -3.11; Si -0.31 -0.30 3.33; Si 3.35 0.74 -0.13; Si 1.46 3.09 -0.48; H 2.88 -0.90 1.68; Si 0.41 -2.93 1.89; H -3.03 -0.98 1.50; H -0.56 0.05 -3.53; Si -2.29 1.40 -2.40"}, "highest_top": {"distance_from_the_lowest_site_Å": 7.4, "film's_bonds_changed_since_then": "none", "neighbours_Å": "O 2.38, O 2.43, O 2.52, O 2.56, O 2.57, O 2.61, O 2.69", "guest's_Bader_charge_e": 1.66, "cell's_moment_μB": 0, "film's_strain_energy_eV": 1.96, "atoms_within_3.6_Å_of_the_guest_xyz": "O 1.21 -0.70 1.93; O -1.84 1.20 -1.03; O 0.56 2.16 -1.16; O 1.78 1.54 0.99; O -2.16 -1.30 -0.47; O -0.26 -2.45 0.86; O -0.08 -2.14 -1.64; Si -1.17 -2.63 -0.50; Si -0.88 2.20 -1.96; H -2.45 0.84 1.67; Si 2.08 2.26 -0.48; Si 1.02 -2.32 1.88; Si 1.95 0.69 2.39; Si -2.87 -0.09 -1.35; H 2.73 0.22 -1.73; H -1.74 2.43 1.30; C -2.18 1.81 2.08"}, "hops": [{"top_eV": 1.13, "neighbours_at_the_top_Å": "O 2.44, O 2.46, O 2.61, O 2.61, H 2.65, H 2.83, O 3.15", "next_site_eV": 0.69, "neighbours_there_Å": "O 2.54, O 2.56, O 2.58, O 2.69, H 2.79, H 2.81", "guest_moves_Å": 4.0, "film's_largest_move_Å": 2.6, "lesser_sites_passed": 1}, {"top_eV": 1.51, "neighbours_at_the_top_Å": "O 2.53, H 2.58, H 2.64, O 2.64, O 2.71, O 2.74", "next_site_eV": 0.71, "neighbours_there_Å": "O 2.53, H 2.68, O 2.69, H 2.71, O 2.75, O 2.76, O 2.83, H 2.84, O 2.88", "guest_moves_Å": 4.1, "film's_largest_move_Å": 2.9}, {"top_eV": 1.14, "top_is": "the highest point of a pull or a band, as no saddle converged", "neighbours_at_the_top_Å": "O 2.49, O 2.55, H 2.60, O 2.67, O 2.69, H 2.71", "next_site_eV": 0.82, "neighbours_there_Å": "O 2.53, O 2.53, O 2.67, O 2.70, O 2.72, O 2.73, O 2.83, O 3.00", "guest_moves_Å": 2.3, "film's_largest_move_Å": 2.5, "lesser_sites_passed": 2}, {"top_eV": 1.76, "neighbours_at_the_top_Å": "O 2.38, O 2.43, O 2.52, O 2.56, O 2.57, O 2.61, O 2.69", "next_site_eV": 0.18, "neighbours_there_Å": "O 2.55, O 2.60, H 2.73, H 2.74, O 2.76, O 2.80, O 2.83, O 2.85", "guest_moves_Å": 6.8, "film's_largest_move_Å": 2.7, "lesser_sites_passed": 2}], "film's_bonds_changed_at_the_end": "none", "lasting_change_in_the_film_eV": 0.06}}, "cell 4": {"search": "301 pulls and 7 bands met 152 sites and 29 converged saddles, in 17,730 force calls, of which the last 2,592 gained little or nothing.", "barrier_eV": {"r²SCAN": 1.63, "r²SCAN+rVV10": 1.65, "PBEsol": 1.51, "HSE06": 1.62, "DD-PBE0": 1.51}, "r²SCAN": {"lowest_site": {"film's_bonds_changed": "none", "neighbours_Å": "O 2.55, O 2.63, O 2.66, O 2.70, O 2.91", "guest's_Bader_charge_e": 1.76, "cell's_moment_μB": 0, "film's_strain_energy_eV": 1.12, "atoms_within_3.6_Å_of_the_guest_xyz": "O 0.53 -0.39 -2.46; O 1.79 1.33 1.39; O -1.12 2.41 0.18; O -1.16 -1.97 -1.43; H -2.78 -0.17 0.75; O -0.74 -2.65 0.94; H 2.84 -1.27 0.08; H -3.13 0.44 -0.90; C -3.25 0.64 0.16; Si -0.45 -1.69 -2.91; O 0.80 3.15 -1.30; Si -1.68 -3.07 -0.35"}, "highest_top": {"distance_from_the_lowest_site_Å": 8.3, "film's_bonds_changed_since_then": "none", "neighbours_Å": "O 2.47, O 2.49, H 2.50, O 2.53, H 2.59, H 2.72", "guest's_Bader_charge_e": 1.71, "cell's_moment_μB": 0, "lowest_empty_level": {"over_the_film's_valence_edge_eV": 3.16, "share_on_the_guest": 0.36}, "film's_strain_energy_eV": 1.49, "atoms_within_3.6_Å_of_the_guest_xyz": "O 0.07 -2.24 1.04; O -1.97 -1.52 -0.20; H 2.13 1.03 0.81; O -2.33 0.86 0.48; H 2.54 -0.49 -0.10; H 0.32 2.69 -0.28; C 2.69 0.59 -0.02; H 2.47 1.10 -0.97; H -0.80 2.24 -1.62; C -0.70 2.81 -0.69; Si -3.04 -0.29 -0.47; H -0.49 0.18 3.11; Si -1.55 -2.61 0.96; Si -2.09 2.50 0.52; O -2.77 0.17 -1.98; O 1.50 -1.26 2.93"}, "hops": [{"top_eV": 1.16, "neighbours_at_the_top_Å": "H 2.53, O 2.54, O 2.55, H 2.70, H 2.76, H 2.77, O 2.90, O 3.07, O 3.14", "next_site_eV": 0.94, "neighbours_there_Å": "H 2.53, O 2.58, O 2.58, H 2.64, O 2.69, H 2.71, H 2.74, H 2.76, H 2.81, H 2.85, O 2.88", "guest_moves_Å": 4.6, "film's_largest_move_Å": 2.9, "lesser_sites_passed": 3}, {"top_eV": 1.56, "neighbours_at_the_top_Å": "O 2.53, O 2.59, O 2.60, O 2.66, H 2.70, H 2.73, H 2.74", "next_site_eV": 0.82, "neighbours_there_Å": "O 2.56, H 2.58, H 2.65, O 2.69, O 2.69, O 2.71, O 2.75, O 2.96", "guest_moves_Å": 4.7, "film's_largest_move_Å": 1.9, "lesser_sites_passed": 1}, {"top_eV": 1.09, "top_is": "the highest point of a pull or a band, as no saddle converged", "neighbours_at_the_top_Å": "O 2.52, O 2.53, H 2.63, O 2.80, O 2.81, O 2.81, H 2.82, O 2.97, O 3.15", "next_site_eV": 0.79, "neighbours_there_Å": "O 2.57, O 2.63, O 2.64, O 2.65, H 2.71, H 2.78, O 2.85, O 2.93", "guest_moves_Å": 0.5, "film's_largest_move_Å": 1.7}, {"top_eV": 1.63, "neighbours_at_the_top_Å": "O 2.47, O 2.49, H 2.50, O 2.53, H 2.59, H 2.72", "next_site_eV": 0.94, "neighbours_there_Å": "O 2.53, H 2.60, H 2.61, O 2.62, O 2.65, O 2.73", "guest_moves_Å": 5.5, "film's_largest_move_Å": 1.8, "lesser_sites_passed": 3}], "film's_bonds_changed_at_the_end": "none", "lasting_change_in_the_film_eV": 0.0}}}, "run_times": ["further relaxations at one charge, in r²SCAN at the searches' cutoff, in our DFT code, 4 runs (145 atoms): 637 to 1,062 s each on 8 vCPUs (AMD EPYC).", "a stretch of the search for hops, in r²SCAN at the searches' cutoff, in our DFT code, 5 runs (145 atoms): 5,281 to 7,411 s each on 8 vCPUs (AMD EPYC).", "a stretch of the search for hops, in r²SCAN at the searches' cutoff, in our DFT code, 6 runs (145 atoms): 2,126 to 7,643 s each on 16 vCPUs (AMD EPYC, AMD EPYC 9755, Intel Xeon).", "single points in r²SCAN, with the search for lower states, in our DFT code, 13 runs (144 to 145 atoms): 63 to 606 s each on 8 vCPUs (AMD EPYC, AMD EPYC 9755, Intel Xeon).", "single points in r²SCAN, then r²SCAN+rVV10, then PBEsol, with the search for lower states, in our DFT code, 11 runs (145 atoms): 98 to 350 s each on 8 vCPUs (AMD EPYC, AMD EPYC 9755, Intel Xeon).", "single points in HSE06, then DD-PBE0, with the search for lower states, in our DFT code, 10 runs (145 atoms): 113 to 607 s each on 16 vCPUs (AMD EPYC, AMD EPYC 9755, Intel Xeon).", "relaxations of the film with the guest taken out, in r²SCAN at the searches' cutoff, in our DFT code, 4 runs (144 atoms): 192 to 429 s each on 4 vCPUs (AMD EPYC, Intel Xeon).", "single points in HSE06, then DD-PBE0, with the search for lower states, in our DFT code (145 atoms): 15 s on one H100."]}